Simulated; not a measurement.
{"formula": "Ni8Pd6Cu", "space_group": "P-1", "property": "plasma frequency and Fermi velocity", "method": {"name": "r²SCAN", "program": "The DFT code and BoltzTraP2 26.3.1", "known_error": "In our tests on 28 metals, its plasma frequencies missed the measured ones by 13% in the median and were mostly too high, most of all in the magnets Fe and FeSn, at 1.7 and 2.6 times the measured."}, "notes": ["The sums over the Fermi surface are at 300 K, without spin–orbit coupling. The plasma frequency is Drude's, unscreened. All electrons are taken to have one mean free path λ, which isn't calculated. Correlations that make electrons heavier are left out.", "These are the figures of the magnetic order that is given, and can change much with that order.", "The remaining notes are on the crystal's structure and ground state.", "r²SCAN can give a metal moments that are too large, or that the real one lacks, and can choose the wrong order."], "caution": "Some of these results are doubtful; see the notes after them.", "values": {"plasma_frequency_eV": 5.05, "rms_fermi_velocity_1e5_m_per_s": 3.84, "resistivity_times_mean_free_path_1e-16_ohm_m2": 10.7, "lowest_plasma_frequency_eV": 4.63, "highest_plasma_frequency_eV": 5.6, "resistivity_times_mean_free_path_along_best_axis_1e-16_ohm_m2": 8.24, "resistivity_times_mean_free_path_along_worst_axis_1e-16_ohm_m2": 13.6, "spin_polarisation_of_current_percent": 64}, "structure": {"cell": {"a": 5.712, "b": 5.875, "c": 5.879, "alpha": 95.05, "beta": 106.31, "gamma": 91.84}, "sites": [["Ni", "2i", 0.0002, 0.6653, 0.665], ["Ni", "2i", 0.3938, 0.4759, 0.6554], ["Ni", "2i", 0.3942, 0.1453, 0.3234], ["Ni", "2i", 0.398, 0.8093, 0.9868], ["Pd", "2i", 0.2139, 0.407, -0.0008], ["Pd", "2i", 0.2158, 0.0718, 0.665], ["Pd", "2i", 0.2161, 0.7378, 0.3343], ["Cu", "1a", 0, 0, 0]], "relaxed_in": "r²SCAN", "starting_structure": "a calculated one from the Alexandria database"}, "ground_state": {"method": "r²SCAN", "program": "dft", "energy_above_hull_meV_per_atom": 62, "magnetic_order": "ferromagnetic"}, "notes_on_the_results": {"notes": ["The plasma frequency is 5.60 eV at 4° from [011], 4.88 at 12° from [1−11] and 4.63 at 24° from a, with a root mean square of 5.05.", "The resistivity times λ is 8.24 × 10⁻¹⁶ Ω m² at 3° from [011], 11.7 at 10° from [1−11] and 13.6 at 21° from [11−1], with a harmonic mean of 10.7.", "The mean plasma frequency is 4.58 eV for the majority spin and 2.14 eV for the minority spin, which add in squares. In these sums the two spins have 0.13 and 0.70 states per eV and atom, with root-mean-square velocities of 8.68 and 1.78 × 10⁵ m/s. With one relaxation time, the current's spin polarisation is 64%, in favour of the majority spin.", "A check of the slopes at some points suggests that the interpolation makes the plasma frequency about 5% too low."]}, "run_times": {"this_property": ["r²SCAN single point with band energies, 86 runs (15 atoms, 490 k-points, spin-polarised): from 1.8 min (bands at 160 k-points) to 5.0 min (bands at 260 k-points) on 16 vCPUs (Intel Xeon), summing to 4.4 h.", "BoltzTraP2, band interpolation and Boltzmann transport, 3 runs (15 atoms): from 25 s (23 bands, 197 irreducible k-points) to 42 s (24 bands, 1,572 irreducible k-points) on 4 vCPUs (AMD EPYC), summing to 98 s.", "BoltzTraP2, band interpolation and Boltzmann transport, 2 runs (15 atoms, 24 bands): 75 s (4,694 irreducible k-points) and 10 min (13,339 irreducible k-points) on 32 vCPUs (Intel Xeon).", "Together these used 77 vCPU-hours."]}}